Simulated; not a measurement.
{"material": "A monolayer of NbOCl₂, of NbOI₂'s type, at +4% strain along x (with y held)", "series": ["A monolayer of NbOCl₂: the strain along x (with y held) changes"], "method": "Plane-wave PAW DFT in VASP, with static nuclei and a dipole correction, for a free-standing layer. It's relaxed in r²SCAN+rVV10 at 700 eV and 8×6 k-points, and everything is relaxed again in each of r²SCAN, PBEsol and LDA. The strain is from each method's own relaxed lattice (positive is tensile), and is held. No larger cell was tried, so an antipolar or other form could lie lower. HSE06 gives single points on the r²SCAN+rVV10 structures, at 450 eV and 6×4 k-points. Levels are generalised Kohn–Sham ones, on the mesh and the lines of symmetry, or for HSE06 on its mesh and at the main method's edges and valleys. Spin–orbit coupling is left out unless it's named, and starts with spin were tried in r²SCAN+rVV10. The layer's type of structure is assumed, and it may never have been made in that form. The polar form is tested by shaking it and relaxing it again without symmetry, in one cell. A reversal is the same in every cell, on the polar form's lattice. Its path is a climbing-image elastic band without symmetry, by way of the lowest of several forms that lie midway between the polarities. Any other of those that lies under that band's top gets a band too, and the lowest top, to within 1%, is the barrier. It's tested for a lower way beside it, by its curvatures or, if it's a midway form, by a shake. HSE06's barrier is only the highest of its energies at the summits and wells of r²SCAN+rVV10's path, and not its own saddle's. Real layers switch by nuclei and moving walls, so the barrier gives no coercive field or Curie temperature. The FFT grids are set by hand, so that compared runs share them, and VASP warns wherever one is under its accurate size.", "definitions": "The layer has metal–oxygen chains along x, which halogens bridge along y, in a rectangular cell of 8 atoms. Its polar shift is the metals' along x, from midway between their oxygens. The pairing is the difference between the long and short metal–metal distances along y. The polarisation is the dipole per area, from Berry phases on the straight way from no shift, and the effective charge is a metal's share of that dipole over the shift. The barrier is the top of the path over the polar form, with that form's lattice held.", "known_errors": ["Against measurements, r²SCAN+rVV10's mean absolute error, as a share of their mean, is 0.4% for lattice constants (16 values; 8% in changes between like cases, with 15 of 16 the right way; mark met); 21% for polar displacements in the types of NbOI₂ and CuInP₂S₆ (8 values, mostly too low; 33% in changes between like cases, with 5 of 5 the right way; mark missed); 5% for the metals' pairing in NbOI₂'s type (3 values, mostly too high; 16% in changes between like cases, with 3 of 3 the right way; mark met); and it's right on whether one cell is polar, antipolar or centred for 17 of 17 compounds (mark met). The marks are our own, and were set beforehand. Nearly all those measurements are of bulk crystals, and some at room temperature. They don't include the lattices of SnS, SnSe, GeS or GeSe, on which the methods differ far more.", "Polarisations and barriers weren't checked against measurements. In an early sample of these monolayers, r²SCAN+rVV10's barriers differ from the RPA's by 4.6% (4 cases, mostly above, and 8% at worst). A barrier depends steeply on the lattice. Repeats with other shakes and four times the search found no lower form, and moved the relaxed barriers by up to 0.2 meV a cell in SnS, GeSe and In₂Se₃, and 2.5 meV (0.9%) in CuInP₂S₆.", "In an early sample, Quantum ESPRESSO differs from VASP by 0.1% (2 cases, mostly below, and 0.8% at worst) in the polarisation, and 3.0% (2 cases, and 47% at worst) in the barrier. Each such percentage is the sum of the differences' sizes over the sum of the values'. A later case can differ by more than the sample's worst.", "Band edges and gaps weren't checked against measurements. These methods' gaps, HSE06's included, are usually under a free layer's quasiparticle gap."], "verdict": {"r²SCAN+rVV10": "The polar form is a local minimum.", "r²SCAN": "The polar form is a local minimum.", "PBEsol": "The polar form is a local minimum.", "LDA": "The polar form is a local minimum.", "methods_agree_on_whether_it_has_a_stable_polar_form": "yes"}, "form_relaxed_from_a_polar_start": {"r²SCAN+rVV10": {"lattice_A": [4.02, 6.68], "thickness_A": 3.88, "polar_shift_A": 0.236, "pairing_A": 0.818}, "r²SCAN": {"lattice_A": [4.036, 6.712], "thickness_A": 3.88, "polar_shift_A": 0.248, "pairing_A": 0.831}, "PBEsol": {"lattice_A": [4.023, 6.65], "thickness_A": 3.84, "polar_shift_A": 0.234, "pairing_A": 0.787}, "LDA": {"lattice_A": [3.974, 6.59], "thickness_A": 3.82, "polar_shift_A": 0.198, "pairing_A": 0.766}, "r²SCAN+rVV10_bonds_A": ["Nb: 1 O at 1.77, 1 O at 2.25, 2 Cl at 2.44, 2 Cl at 2.52"], "tension_along_x_and_y_N_per_m": {"r²SCAN+rVV10": [3.25, 0.23], "r²SCAN": [2.98, 0.24], "PBEsol": [3.02, 0.25], "LDA": [3.77, 0.28]}, "polarisation_pC_per_m": {"r²SCAN+rVV10": 239.0, "r²SCAN": 245.0, "PBEsol": 242.0, "LDA": 219.0, "HSE06": 234.0}, "effective_charge_e": {"r²SCAN+rVV10": 8.5, "r²SCAN": 8.4, "PBEsol": 8.6, "LDA": 9.0, "HSE06": 8.3}, "gap_eV": {"r²SCAN+rVV10": 1.441, "r²SCAN": 1.477, "PBEsol": 1.108, "PBEsol with spin–orbit coupling": 1.107, "LDA": 0.968, "HSE06": 2.226}, "valence_and_conduction_edges_against_the_vacuum_above_eV": {"r²SCAN+rVV10": [-6.225, -4.784], "r²SCAN": [-6.22, -4.743], "PBEsol": [-5.859, -4.75], "PBEsol with spin–orbit coupling": [-5.859, -4.752], "LDA": [-6.034, -5.066], "HSE06": [-6.69, -4.464]}, "their_places": {"r²SCAN+rVV10": ["S", "Y"], "PBEsol with spin–orbit coupling": ["S", "Y"], "HSE06": ["S", "Y"]}}, "other_forms'_energies_on_that_lattice_meV_per_cell": {"with no polar shift": {"r²SCAN+rVV10": 368.57, "r²SCAN": 427.28, "PBEsol": 354.66, "LDA": 215.34, "HSE06": 498.91}, "with the cell's two metals shifted opposite ways": {"r²SCAN+rVV10": 25.86, "r²SCAN": 26.6, "PBEsol": 25.88, "LDA": 20.58}}, "reversal_with_the_lattice_held": {"barrier_meV_per_cell": {"r²SCAN+rVV10": 185.75, "r²SCAN": 214.43, "PBEsol": 179.47, "LDA": 110.24, "HSE06": 248.93}, "methods_agree_that_the_top_is_above_the_polar_form": "yes", "route": {"r²SCAN+rVV10": "By the form with the cell's two metals shifted opposite ways, with a top on each side of that.", "r²SCAN": "By the form with the cell's two metals shifted opposite ways, with a top on each side of that.", "PBEsol": "By the form with the cell's two metals shifted opposite ways, with a top on each side of that.", "LDA": "By the form with the cell's two metals shifted opposite ways, with a top on each side of that."}, "r²SCAN+rVV10_path": {"note": "The second half is the first one's image.", "distance_over_all_atoms_A": [0.0, 0.08, 0.18, 0.27, 0.41, 0.51], "energy_meV_per_cell": [0.0, 10.4, 106.8, 185.8, 52.9, 25.9], "polar_shift_A": [0.24, 0.23, 0.18, 0.12, 0.02, 0.0], "bonds_at_the_top_A": ["Nb: 1 O at 1.77, 1 O at 2.25, 2 Cl at 2.44, 2 Cl at 2.52", "Nb: 2 O at 2.01, 2 Cl at 2.44, 2 Cl at 2.52"], "largest_force_left_at_the_top_eV_per_A": 0.003}}, "r²SCAN+rVV10_structure_relaxed_from_a_polar_start": {"cell_A": [[4.0202, 0.0, 0.0], [0.0, 6.6802, 0.0], [0.0, 0.0, 18.0]], "fractional_positions": {"Nb": "0.0600 0.7806 0.5000; 0.0600 0.2194 0.5000", "O": "0.5013 0.7743 0.5000; 0.5013 0.2257 0.5000", "Cl": "0.0008 0.0000 0.6078; 0.0008 0.0000 0.3922; 0.9889 0.5000 0.5925; 0.9889 0.5000 0.4075"}}, "run_times": ["r²SCAN+rVV10 relaxation in VASP, 5 runs (8 atoms): 391 to 2,155 s each on 16 vCPUs (AMD EPYC, Intel Xeon).", "r²SCAN+rVV10 single point and bands in VASP (8 atoms): 459 s on 32 vCPUs (AMD EPYC).", "r²SCAN+rVV10 relaxation in VASP, 3 runs (8 atoms): 951 to 1,294 s each on 32 vCPUs (AMD EPYC).", "r²SCAN+rVV10 elastic band in VASP, 3 runs (8 atoms): 1,840 to 3,588 s each on 32 vCPUs (AMD EPYC).", "r²SCAN+rVV10 Berry phases in VASP (8 atoms): 1,686 s on 32 vCPUs (AMD EPYC).", "r²SCAN relaxation in VASP, 3 runs (8 atoms): 564 to 1,886 s each on 16 vCPUs (AMD EPYC, Intel Xeon).", "r²SCAN single point and bands in VASP (8 atoms): 286 s on 32 vCPUs (Intel Xeon).", "r²SCAN relaxation in VASP, 3 runs (8 atoms): 749 to 1,072 s each on 32 vCPUs (AMD EPYC).", "r²SCAN elastic band in VASP, 3 runs (8 atoms): 1,880 to 4,139 s each on 32 vCPUs (AMD EPYC).", "r²SCAN Berry phases in VASP (8 atoms): 946 s on 32 vCPUs (AMD EPYC).", "PBEsol relaxation in VASP, 6 runs (8 atoms): 333 to 1,094 s each on 16 vCPUs (AMD EPYC, Intel Xeon).", "PBEsol single point and bands in VASP (8 atoms): 415 s on 16 vCPUs (AMD EPYC).", "PBEsol single point and bands with spin–orbit coupling in VASP (8 atoms): 1,545 s on 32 vCPUs (AMD EPYC).", "PBEsol elastic band in VASP, 2 runs (8 atoms): 1,833 to 2,551 s each on 32 vCPUs (AMD EPYC).", "PBEsol Berry phases in VASP (8 atoms): 856 s on 32 vCPUs (AMD EPYC).", "LDA relaxation in VASP, 6 runs (8 atoms): 283 to 1,337 s each on 16 vCPUs (AMD EPYC, Intel Xeon).", "LDA single point and bands in VASP (8 atoms): 807 s on 16 vCPUs (AMD EPYC).", "LDA elastic band in VASP, 2 runs (8 atoms): 1,629 to 1,808 s each on 32 vCPUs (AMD EPYC).", "LDA Berry phases in VASP (8 atoms): 856 s on 32 vCPUs (AMD EPYC).", "HSE06 single point in VASP, 4 runs (8 atoms): 847 to 1,930 s each on 32 vCPUs (AMD EPYC, Intel Xeon).", "r²SCAN+rVV10 single points with spin in VASP (8 atoms): 895 s on 32 vCPUs (AMD EPYC).", "r²SCAN+rVV10 single points with spin in VASP (8 atoms): 1,415 s on 16 vCPUs (Intel Xeon).", "HSE06 Berry phases in VASP (8 atoms): 1,854 s on 16 vCPUs (Intel Xeon)."]}